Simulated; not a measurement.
{"defect": "a dangling bond on Si, backed by two O and one Si", "passivant": "OH", "place": "1.4 Å into the amorphous SiO₂ from interface 1, Si(111) under SiO₂", "stack": "SiO₂ on Si(111)", "series": ["one dangling bond's passivants (at H147, a dangling bond on Si, backed by two O and one Si) in a stack of SiO₂ on Si(111), by the passivant"], "model": "The clean cell has 273 atoms and is 11.5 × 13.3 Å in the plane. It repeats 18 Å of Si and 12 Å of amorphous SiO₂, with no vacuum. In the plane the Si has r²SCAN's lattice constant (a = 5.444 Å). The film is one small, fully bonded network of about 2.3 g/cm³, which stands in for the glass. The channel's atoms with one, two and three bonds to O number 10, 1 and 0 at interface 1, and 10, 0 and 0 at interface 2. The cell is one of 48 networks that were annealed by switching bonds under a model of springs, with six H atoms on chosen sorts of site. The learned potential PET-MAD relaxed the lowest, and r²SCAN chose among eight for a low energy, a clean gap, a small field in the channel and a usual density. The cell was aged until 47 anneals and pushes with PET-MAD proposed nothing that r²SCAN put 0.01 eV lower. r²SCAN then relaxed its atoms and its period. A real interface has many local structures, and this is only one.", "method": "Plane-wave PAW DFT in our DFT code, with waves that fade out about a cutoff of 510 eV and end at 561, the one k-point (¼, ¼, ¼) and 0.01 eV of Gaussian smearing. The meta-GGA r²SCAN and the screened hybrid HSE06 each relaxed all the atoms, at a fixed lattice. The learned potential PET-MAD, which knows no charge, relaxed 11 starts of the bare defect and 50 with the passivant, and proposed their forms. Rough neutral single points, and then the relaxed states' orbitals, suggested which charges could be stable with the Fermi level between about -1.6 and 2.7 eV on HSE06's scale below. No charge past ±4 was tried, nor past ±2 in a cell that differs from the clean one only by an O atom or an added H. r²SCAN relaxed the likeliest forms, and any that were built by rule, with the charge +1, 0 or −1 when bare and 0 with the passivant. In each charge that the passivated one held, it also relaxed any new form among the lowest two that another learned potential found from those forms and 32 or more distortions. For the passivated defect that search had two rounds, whose starts and forms are counted together, repeats included. The second had more and other distortions, and handed up to twice as many forms to r²SCAN. HSE06 relaxed the lowest of them, and further starts. Each charge's lowest state was then solved again with a free spin and a search for lower electronic states. A charge counts only if it stays at the defect, and its periodic images are removed by this study's own solution of Komsa and Pasquarello's model for layered dielectrics. The single points are only of the charges that HSE06 holds. So small a cell can't show a shallow level. A layer's band edges are calculated apart, in the same functional on a k-mesh, and lined up by the potential at its inner atoms. They are the bulk material's, and lack a thin layer's confinement, though a monolayer's are those of the lone sheet. A crystal's have r²SCAN's shift from spin–orbit coupling, which nothing else has, and a glass's lie in the tails of its bands. No energy has vibrations or temperature.", "known_errors": "Against 10 measured activation energies of H₂'s reaction with dangling bonds and of the H's loss, with zero-point terms, HSE06 was 0.35 eV off on average (16% of their size). That missed our marks, but beat predicting no change between like cases. The others' mean misses were: HISS 0.36 eV (17%), r²SCAN 0.39 eV (18%). At the Si and Ge of a channel, its barriers counted from H₂ in the gas were on average 0.33 eV too low (21%), and its energies to free an H atom 0.48 eV too high (18%). Some of the measured barriers count from H₂ dissolved in the oxide, which could move that first error by 0.1 eV (6%) either way. Those are all in Si, SiGe, SiC or SiO₂, and no other material's, passivant's or step's energy was checked. r²SCAN's anharmonic X–H stretches were on average 2.6% from 12 measured ones, some of them on free surfaces. That failed our check, as it did no better between like cases than predicting no change. Against 10 measured levels of dangling bonds at Si and SiC under SiO₂, HSE06 was 0.58 eV off on average (28% of the gap). That failed our check, as it did no better between like cases than predicting no change. On Si its +1/0 levels were on average 0.31 eV too low (28%), and its 0/−1 levels 0.13 eV too high (12%). On SiC those of a C adatom over a second-layer C, which may not be the measured centre, were 2.01 eV too high (62%). Against 46 measured levels of main-group defects in bulk crystals, placed in the middle of such stacks' channels, HSE06 gave a value for 43, and was 0.13 eV off on average (7% of the gap). That missed our marks, but beat predicting no change between like cases. Against 24 measured levels of transition metals placed likewise, HSE06 was 0.18 eV off on average (13% of the gap). That passed our check. Against 9 measured levels in insulators, which are less surely assigned, HSE06 gave a value for 7, and was 0.54 eV off on average (8% of the insulator's calculated gap), mostly too low. That missed our marks, but beat predicting no change between like cases. Against 36 measured valence offsets at insulators, HSE06 was 0.73 eV off on average (36% of their size), mostly too low. That missed our marks, but beat predicting no change between like cases. HSE06's isotropic hyperfine couplings were a median of 22% from 9 measured ones. That missed our marks, but beat predicting no change between like cases. This stack's HSE06 barrier for holes from Si into amorphous SiO₂, as a mean over its interfaces, is 0.90 eV (20%) under the median of 4 laboratories' measurements. This stack's HSE06 barrier for electrons from the valence edge of Si into amorphous SiO₂, as a mean over its interfaces, is 0.34 eV (8%) under the median of 2 laboratories' measurements. A 4×4 k-mesh moved r²SCAN's formation energies of seven defects by up to 0.03 eV (about 1%) in a stack on Si that is 12 Å wide, and a Si vacancy's by 0.18 eV (about 5%) in one of 11 Å. The search for forms had one round unless the method says two, and it can miss a lower one, above all in a glass. After one round, a harder search put some charge over 0.1 eV lower in r²SCAN in 18 of 70 random defects, by 0.55 eV on average (19% of those formation energies) and up to 1.3. After two, a third round did so in 8 of 50 others, by 0.47 eV on average (23% of those formation energies) and up to 1.0. A state with fewer than two unpaired electrons had our DFT code's light search for lower electronic states, and its standard one lowered none of 180 such states. In 139 defects, VASP's r²SCAN levels on the same structures differed by 0.02 eV on average (0.8% of the first layer's HSE06 gap). In 73 cases drawn at random, a wider search from another seed found a passivated form over 0.1 eV lower in r²SCAN for 21, by up to 3.44 eV (74% of its binding energy). In 69 cases, VASP's r²SCAN binding energy on the same structures differed by 0.03 eV on average (0.5%).", "notes": ["The stack was built round an H atom at this site, so a larger passivant may have less room than one that was there as the insulator grew.", "In each charge the search preferred forms in which the passivant stays as a cap on that atom. One with other bonds can be lower.", "Bare: The defect may have further levels in its own layer's wider gap, since a charge whose orbital lies in the bands of Si can't be kept on it here.", "Bare: At a level outside the gap of Si, one of the two charges would in time give its carrier to those bands. It stays at the defect here, since this thin cell's gap is wider or its own atoms hold it.", "With the passivant: No other charge was run, as no form had an orbital at the defect that could take one in that range. This cell can't show a shallow level.", "With the passivant: The defect may have further levels in its own layer's wider gap, since a charge whose orbital lies in the bands of Si can't be kept on it here."], "conventions": "Edges, levels and orbitals count from each functional's own valence edge of Si, where that layer comes nearest to the bare defect. A built-in field makes that edge vary with depth, which moves any energy that changes the charge. A binding energy is what it takes to remove the passivant, and a reaction energy is negative where passivation gives energy off. An energy at an edge or at mid-gap has the Fermi level there in Si, and each defect in its lowest held charge. Atoms keep their numbers in the clean stack, added ones follow those, and z runs across the layers. Each near atom is at its periodic image nearest the defect, so a bond may cross the cell's edge. An IAO charge is an atom's charge in our DFT code's intrinsic atomic orbitals.", "band_edges_eV": {"HSE06": {"Si": {"valence": 0.0, "conduction": 1.13}, "amorphous SiO₂": {"valence": -3.52, "conduction": 3.96}}, "HISS": {"Si": {"valence": 0.0, "conduction": 1.41}, "amorphous SiO₂": {"valence": -4.01, "conduction": 4.53}}, "TASK": {"Si": {"valence": 0.0, "conduction": 1.0}, "amorphous SiO₂": {"valence": -3.28, "conduction": 5.21}}, "r²SCAN": {"Si": {"valence": 0.0, "conduction": 0.76}, "amorphous SiO₂": {"valence": -2.94, "conduction": 3.42}}, "G₀W₀ from HSE06, in the bulk crystal, on HSE06's scale, with no like correction to the defect's levels": {"known_error": "G₀W₀'s edges aren't shown to be better than the hybrids'. It has no vertex terms or vibrations, its gap of Si is 1.41 eV, or 26% over the 1.12 measured at room temperature, and a start from r²SCAN made seven crystals' gaps 6 to 15% narrower.", "Si": {"valence": -0.55, "conduction": 0.86}}}, "binding_energy_eV": {"against a free OH radical": {"with both in charge 0": {"HSE06": 5.68, "HISS": 5.79, "r²SCAN": 5.79}, "at the valence edge": {"HSE06": 5.04, "HISS": 4.99, "r²SCAN": 5.46}, "at mid-gap": {"HSE06": 5.6, "HISS": 5.7, "r²SCAN": 5.79}, "at the conduction edge": {"HSE06": 5.68, "HISS": 5.79, "r²SCAN": 5.79}}}, "reaction_energy_at_mid-gap_eV": {"exchanging atoms with O₂ molecules and H₂ molecules": {"HSE06": -5.21, "HISS": -5.47, "r²SCAN": -5.34}, "from H₂O, giving off 1/2 H₂": {"HSE06": -2.6, "HISS": -2.71, "r²SCAN": -2.85}}, "effect on the gap of Si": {"bare, it has a deep level in the gap; with the passivant, it is neutral across the gap": ["HSE06", "HISS", "r²SCAN"]}, "lowest_held_charges_as_the_Fermi_level_rises_through_that_gap": {"bare": {"HSE06": ["+1", "0"], "HISS": ["+1", "0"], "TASK": ["+1", "0"], "r²SCAN": ["+1", "0"]}, "passivated": {"HSE06": ["0"], "HISS": ["0"], "r²SCAN": ["0"]}}, "charge_transition_levels_eV": {"bare": {"+1/0": {"HSE06": 0.64, "HISS": 0.8, "TASK": 0.33, "r²SCAN": 0.32}, "0/−1": {"HSE06": 1.63, "HISS": 2.03, "TASK": 1.55}}, "passivated": "No deep level was found."}, "agreement_of_the_functionals": {"spread_of_the_binding_energy_at_mid-gap": "0.19 eV, or 3% of HSE06's binding energy", "all_give_the_reaction_with_the_elements_one_sign": true, "all_give_one_effect_on_the_gap": true}, "bare_at_mid-gap_in_HSE06": [{"charge": "+1", "net_spin_moment_mu_B": 0, "atoms": [{"atom": "Si146", "bonds_angstrom": {"O256": 1.587, "O199": 1.589, "Si135": 2.31}, "bond_angles_degrees": [117.6, 119.4, 122.9], "iao_charge": 1.38, "iao_charge_in_the_clean_stack": 1.18}], "largest_move_of_a_host_atom_angstrom": {"within 5 Å": 0.57, "beyond": 0.14}, "localised_orbitals": [{"eV": 1.36, "spin": "both", "filling": 0.0, "share_on_the_near_atoms": 0.46, "largest_shares": {"Si146": 0.22, "Si135": 0.06, "Si129": 0.04}}], "included_correction_for_periodic_images_eV": 0.1}], "passivated_in_HSE06": [{"charge": "0", "net_spin_moment_mu_B": 0, "atoms": [{"atom": "O274", "bonds_angstrom": {"H275": 0.965, "Si146": 1.646}, "bond_angles_degrees": [121.0], "iao_charge": -0.84}, {"atom": "H275", "bonds_angstrom": {"O274": 0.965}, "iao_charge": 0.41}, {"atom": "Si146", "bonds_angstrom": {"O256": 1.632, "O199": 1.642, "O274": 1.646, "Si135": 2.329}, "bond_angles_degrees": [102.1, 105.8, 109.0, 111.7, 112.9, 115.6], "iao_charge": 1.47, "iao_charge_in_the_clean_stack": 1.18}], "new_bonds_angstrom": {"Si146–O274": 1.65, "O274–H275": 0.96}, "largest_move_of_a_host_atom_angstrom": {"within 5 Å": 1.71, "beyond": 0.05}, "included_correction_for_periodic_images_eV": 0.0, "near_atoms_angstrom": {"O274": [0.4, -0.02, 0.25], "H275": [0.38, -0.96, 0.03], "Si146": [-0.78, 0.99, -0.28], "H153": [0.55, 0.53, 1.98], "O199": [-2.24, 0.43, 0.25], "O256": [-0.31, 2.42, 0.34], "Si135": [-0.94, 1.07, -2.6], "O244": [0.61, -2.79, -1.0], "O152": [0.48, 0.86, 2.89], "Si178": [-2.94, -1.03, 0.45], "O220": [-2.28, -1.68, 1.76], "O217": [-2.71, -1.95, -0.88], "Si134": [0.92, -2.39, -2.61], "Si126": [-0.92, -1.15, -3.4], "O235": [3.26, 1.59, -0.85], "Si174": [0.7, 3.7, 0.4], "Si124": [0.99, 2.18, -3.35], "O243": [-0.74, -3.93, 0.98], "O265": [1.84, -2.87, 2.4], "Si181": [0.31, -4.19, -0.2], "O232": [-2.9, 4.09, -0.79]}}], "hydrogen's_vibrations_in_r²SCAN": {"charge": "0", "stretches_with_only_that_bond's_atoms_moving_per_cm": [{"bond": "O274–H275", "length_angstrom": 0.968, "with_H": {"harmonic": 3684, "anharmonic_fundamental": 3478}, "with_D": {"harmonic": 2682, "anharmonic_fundamental": 2573}}]}, "higher_forms_with_the_passivant": {"charge 0": {"r²SCAN": [{"eV_higher": 0.13, "net_spin_moment_mu_B": 0, "new_bonds_angstrom": {"Si146–O274": 1.66, "O274–H275": 0.97}}, {"eV_higher": 0.18, "net_spin_moment_mu_B": 0, "new_bonds_angstrom": {"Si146–O274": 1.63, "O274–H275": 0.97}}]}}, "run_times": ["r²SCAN relaxation in our DFT code, 7 runs (272 to 273 atoms): 68 to 254 s each on 16 vCPUs (AMD EPYC).", "search of the defect's forms with the learned potential PET-MAD, 3 runs (272 to 274 atoms): 259 to 848 s each on 16 vCPUs (AMD EPYC).", "r²SCAN single point with a search for lower states in our DFT code, 4 runs (272 to 273 atoms): 159 to 545 s each on 16 vCPUs (AMD EPYC).", "r²SCAN rough single points on the proposed forms in our DFT code, 5 runs (272 to 274 atoms): 23 to 166 s each on 16 vCPUs (AMD EPYC, AMD EPYC 9755, Intel Xeon 6975P-C).", "HSE06 relaxation in our DFT code, 5 runs (272 to 273 atoms): 267 to 573 s each on 16 vCPUs (AMD EPYC).", "HSE06 single point with a search for lower states in our DFT code, 4 runs (272 to 273 atoms): 35 to 64 s each on one H200.", "HISS single point with a search for lower states in our DFT code, 3 runs (272 to 273 atoms): 55 to 113 s each on one H200.", "HISS single point with a search for lower states in our DFT code, 2 runs (272 to 274 atoms): 51 to 67 s each on one H100.", "TASK single point with a search for lower states in our DFT code, 4 runs (272 to 273 atoms): 124 to 572 s each on 16 vCPUs (AMD EPYC).", "r²SCAN relaxation in our DFT code, 7 runs (274 atoms): 11 to 14 s each on one H100.", "relaxations with a learned potential, and not DFT, 2 runs (274 atoms): 9 to 14 s each on one shared H100.", "r²SCAN single point with a search for lower states in our DFT code, 2 runs (274 atoms): 12 s each on one H100.", "HSE06 relaxation in our DFT code (274 atoms): 15 s on one H100.", "HSE06 single point with a search for lower states in our DFT code (274 atoms): 36 s on one H100.", "r²SCAN displacements of hydrogen in our DFT code (274 atoms): 468 s on 16 vCPUs (AMD EPYC 9755)."]}